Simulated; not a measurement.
{"formula": "Tl2Ba2O5", "space_group": "Pnma", "property": "effective masses", "method": {"name": "r²SCAN without spin–orbit coupling or phonons, as the bare bands' conductivity masses, averaged over each edge's carriers at 300 K", "program": "The DFT code and BoltzTraP2 26.3.1", "known_error": "In our tests against HSE06 with spin–orbit coupling, r²SCAN's mean masses were 8% off for the electrons of 12 semiconductors and 13% off for the holes of nine, which were mostly too light."}, "notes": ["A carrier's mass is the harmonic mean over directions.", "The distance to the next band is the least at one k-point, among the states within 0.1 eV of the edge."], "structure": {"cell": {"a": 6.072, "b": 17.265, "c": 6.307}, "sites": [["Tl", "4a", 0, 0, 0], ["Tl", "4c", 0.0249, 0.25, 0.0521], ["Ba", "8d", 0.0056, 0.1108, 0.5161], ["O", "4c", 0.3878, 0.25, 0.1198], ["O", "8d", 0.038, 0.6382, 0.0675], ["O", "8d", 0.2576, 0.5129, 0.729]], "relaxed_in": "r²SCAN", "starting_structure": "a measured one from the Crystallography Open Database"}, "values": {"electron_mass_mₑ": 1.1, "electron_masses_by_direction_mₑ": {"along b": 0.78, "along c": 1.2, "along a": 1.4}, "electron_density_of_states_mass_mₑ": 1.8, "effective_density_of_conduction_states_at_300_K_per_cm3": 6.1e+19, "conduction_bottom_at": "Γ", "distance_to_the_next_conduction_band_eV": 0.13, "hole_mass_mₑ": 0.64, "hole_masses_by_direction_mₑ": {"along b": 0.53, "along a": 0.7, "along c": 0.72}, "hole_density_of_states_mass_mₑ": 0.65, "effective_density_of_valence_states_at_300_K_per_cm3": 1.3e+19, "valence_top_at": "Γ", "distance_to_the_next_valence_band_eV": 0.33}, "ground_state": {"method": "r²SCAN", "program": "dft", "energy_above_hull_meV_per_atom": 0, "magnetic_order": "none"}, "notes_on_the_results": {"notes": ["The remaining notes are on the crystal's structure and ground state.", "At its size, the gap in r²SCAN is typically 20 to 40% too narrow, by our tests, and can be under half the real one."]}, "run_times": {"this_property": ["r²SCAN single point with band energies, 7 runs (36 atoms, 40 k-points): from 14 s (bands at 1 k-point) to 2.1 min (bands at 197 k-points) on 16 vCPUs, summing to 7.2 min.", "BoltzTraP2, band interpolation and Boltzmann transport (36 atoms, 4 bands, 508 irreducible k-points): 8 s on 4 vCPUs (Intel Xeon).", "Together these used 1.9 vCPU-hours."]}}